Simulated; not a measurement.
{"formula": "BaIrPdGe2", "space_group": "I-4m2", "property": "relaxed structure and formation energy", "method": {"name": "r²SCAN", "program": "dft", "known_error": "On alloys and other crystals with few anions or none in our tests, it missed measured formation enthalpies by 0.05 eV per atom and volumes by 1.5% on average. Its competing phases and elements may have used any of our builds. Put on one zero, their energies agreed within 0.13 meV per atom in nine of ten, but about one magnetic run in fifty ended in another state."}, "notes": ["A learned potential took the relaxation's first steps, and DFT finished it. No distortion of lower symmetry was looked for, except any that an order of spins or orbitals brings, so the crystal may be unstable against one.", "The values with spin–orbit coupling rest on a further run, with no atom moved. All the others leave it out.", "The hull is built from a list of measured and predicted phases of these elements, in the same method. Most of those were relaxed by a learned potential and then loosely by DFT, which in a few left the potential's cell as it was.", "In our tests the cohesive energies of 22 transition metals missed by 0.4 eV per atom on average, and a compound carries its elements' errors in proportion.", "The states at the Fermi level are averaged over about 0.1 eV.", "Our list of phases has no other structure of this formula, so none was compared."], "values": {"formation_energy_eV_per_atom": -0.662, "energy_above_hull_meV_per_atom": 47, "cohesive_energy_eV_per_atom": 4.87, "band_gap_eV": 0.0, "states_at_fermi_level_per_eV_per_atom": 0.48, "unenhanced_sommerfeld_coefficient_mJ_per_K2_per_mol_of_atoms": 1.13, "density_g_per_cm3": 8.74, "volume_Å3_per_atom": 22.08, "magnetic_order": "none", "formation_energy_with_spin_orbit_eV_per_atom": -0.654, "band_gap_with_spin_orbit_eV": 0.0, "states_at_fermi_level_with_spin_orbit_per_eV_per_atom": 0.46, "dimensions_of_bonding": 3, "is_polar": false, "nearest_neighbours_Å": {"Ir–Ge": 2.47, "Pd–Ge": 2.47, "Ba–Ge": 3.48}, "neighbours": {"Ba": "8 Ge at 3.48 Å, 4 Ir at 3.83 Å, 4 Pd at 3.83 Å and 4 Ba at 4.14 Å", "Ir": "4 Ge at 2.47 Å, 4 Pd at 2.93 Å and 4 Ba at 3.83 Å", "Pd": "4 Ge at 2.47 Å, 4 Ir at 2.93 Å and 4 Ba at 3.83 Å", "Ge": "2 Ir at 2.47 Å, 2 Pd at 2.47 Å and 4 Ba at 3.48 Å"}, "shortest_distances_of_other_pairs_Å": {"Ge–Ge": 3.76}, "lowest_mixture_of_other_formulas": [{"formula": "BaIr2Ge2", "space_group": "P2_1/c", "share_of_atoms": 0.5, "formation_energy_eV_per_atom": -0.701, "structure_is_by_analogy": true}, {"formula": "BaPd2Ge2", "space_group": "Cmcm", "share_of_atoms": 0.5, "formation_energy_eV_per_atom": -0.717, "structure_is_from": "Alexandria"}], "energy_above_that_mixture_meV_per_atom": 47}, "structure": {"cell": {"a": 4.137, "c": 12.901}, "sites": [["Ba", "2a", 0, 0, 0], ["Ir", "2c", 0, 0.5, 0.25], ["Pd", "2d", 0, 0.5, 0.75], ["Ge", "4e", 0, 0, 0.3544]], "relaxed_in": "r²SCAN", "before_relaxation": {"source": "a calculated one from the Alexandria database", "space_group": "I-4m2", "cell": {"a": 4.235, "c": 12.447}, "sites": [["Ba", "2a", 0, 0, 0], ["Ir", "2c", 0, 0.5, 0.25], ["Pd", "2d", 0, 0.5, 0.75], ["Ge", "4e", 0, 0, 0.3567]]}}, "notes_on_the_results": {"notes": ["The formation energy is relative to bcc Ba, fcc Ir, fcc Pd (ferromagnetic in r²SCAN, unlike the real metal; the moments lower that metal by about 10 meV per Pd atom) and diamond Ge.", "No lower state came from starting with parallel or opposed spins."]}, "run_times": {"relaxation_and_ground_state": ["The learned potential PET-MAD, first guess at the structure, which DFT may not use (5 atoms): 13 s on 4 vCPUs (Intel Xeon).", "r²SCAN single point, 8 runs: from 7 s (5 atoms, 288 k-points, light settings) to 38 s (10 atoms, 144 k-points, spin-polarised, light settings) on 4 vCPUs (AMD EPYC), summing to 2.1 min.", "r²SCAN single point (10 atoms, 144 k-points, spin-polarised, light settings): 16 s on 16 vCPUs (AMD EPYC).", "r²SCAN relaxation (5 atoms, 400 k-points, 6 steps): 23 s on 4 vCPUs (AMD EPYC).", "r²SCAN single point with band energies (5 atoms, 400 k-points, bands at 184 k-points): 31 s on 4 vCPUs (AMD EPYC).", "r²SCAN single point with density of states (5 atoms, 147 k-points, 1,176-point k-mesh for the density of states): 17 s on 4 vCPUs (Intel Xeon).", "r²SCAN+SOC single point with density of states (5 atoms, 147 k-points, 1,176-point k-mesh for the density of states): 16 s on 16 vCPUs (AMD EPYC).", "Together these used 22 vCPU-minutes."]}}